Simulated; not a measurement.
{"formula": "Bi6TiO8(PO4)2", "space_group": "C2", "property": "second-order optical susceptibility", "method": {"name": "r²SCAN perturbation theory to third order, for the electrons at low frequency with the ions held", "program": "The DFT code, with our own scripts for the figures over directions", "known_error": "In our tests on 17 crystals with gaps over 1.5 eV in r²SCAN, a main entry was typically 15% from the one measured with infrared light and at worst 3 times it, in NaNO₂, and small entries were far rougher."}, "notes": ["The response has local fields but no excitons, and keeps r²SCAN's own gap, which is about 3.0 eV on its k-mesh, though a mesh can miss the band edges.", "d is half of χ⁽²⁾, in Voigt's notation with x along a, y along b and z normal to both. Symmetry, and Kleinman's at low frequency, gives the entries that aren't listed, and all change sign in the inverted crystal.", "A powder's d is Kurtz and Perry's root mean square over orientations, which ignores phase matching. The largest d is a size, without its sign.", "Miller's ratio is the powder's d over the cube of the mean linear susceptibility.", "Where a cation has a lone pair, as Pb, Bi and Sn can, r²SCAN can greatly overstate the polar distortion, as it did in PbTiO₃ and Sn₂P₂S₆.", "The tests that give the known error had no compound of Bi.", "The values leave out spin–orbit coupling."], "values": {"powder_d_pm_per_V": 1.66, "largest_d_with_pump_and_harmonic_polarised_alike_pm_per_V": 2.7, "light_polarised_for_that_d": "at θ = 82° from z and φ = 137° from x", "d_pm_per_V": {"d16": 1.95, "d22": 1.56, "d23": 0.46, "d14": -0.3}, "refractive_indices_for_light_polarised": {"at θ = 69° from z and φ = 0° from x": 2.171, "along b": 2.235, "at θ = 21° from z and φ = 180° from x": 2.258}, "miller_ratio_pm_per_V": 0.027}, "structure": {"cell": {"a": 15.32, "b": 5.401, "c": 11.311, "beta": 132.47}, "sites": [["Bi", "4c", 0.0108, 0, 0.6779], ["Bi", "4c", 0.161, 0.4523, 0.9857], ["Bi", "4c", 0.1615, 0.4982, 0.6524], ["Ti", "2a", 0, 0.0185, 0], ["P", "4c", 0.1421, 0.5344, 0.2712], ["O", "2b", 0, 0.254, 0.5], ["O", "2b", 0, 0.7428, 0.5], ["O", "4c", 0.0671, 0.5187, 0.3156], ["O", "4c", 0.0878, 0.0715, 0.9439], ["O", "4c", 0.1017, 0.7726, 0.1633], ["O", "4c", 0.1143, 0.3101, 0.1638], ["O", "4c", 0.1681, 0.2652, 0.8178], ["O", "4c", 0.1725, 0.7612, 0.8224], ["O", "4c", 0.2253, 0.0567, 0.5912]], "relaxed_in": "r²SCAN", "starting_structure": "a calculated one from the Materials Project"}, "ground_state": {"method": "r²SCAN", "program": "dft", "energy_above_hull_meV_per_atom": 0, "magnetic_order": "none"}, "notes_on_the_results": {"notes": ["The remaining notes are on the crystal's structure and ground state.", "Without spin–orbit coupling, a wide gap in r²SCAN of an oxide of Bi is typically within about 10% of the measured edge of absorption."]}, "run_times": {"this_property": ["r²SCAN DFPT Raman tensors and χ⁽²⁾ with their ground state (25 atoms, 18 k-points, 75-point k-mesh for the density and further k-points of its own for the field's response): 2.0 min on 16 vCPUs (AMD EPYC)."]}}